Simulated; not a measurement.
{"property": "capture of carriers at a defect's level", "host": "α-Al₂O₃", "formula": "Al2O3", "space_group": "R-3c", "defect": "C on a site of Al next to N on a site of O", "symbol": "C_Al–N_O", "level": "(+3/+2)", "series": ["Capture at the levels of C_Al–N_O in α-Al₂O₃", "Capture at the (+3/+2) level of C_Al in α-Al₂O₃, alone and with a neighbouring defect", "Capture at the (+3/+2) level of N_O in α-Al₂O₃, alone and with a neighbouring defect"], "method": "Every value is calculated by DFT, and not measured, in our plane-wave PAW DFT code. Each is under its method's name: the screened hybrid HSE06; DD-r²SCAN, which is r²SCAN with a share of 1/ε∞ = 0.322 of unscreened exact exchange; the middle-range hybrid HISS; or plain r²SCAN, whose gap is too narrow. The cell has 190 sites, on r²SCAN's lattice, with one mean-value k-point and smooth cutoffs centred on 510 eV (HSE06 and HISS) and 540 eV (DD-r²SCAN and r²SCAN). Each charge's start came from a search of many sites, shapes and spins in r²SCAN and HSE06, on an earlier build. HSE06 relaxed those starts. To find two states that a downhill path joins, one charge's structure is then given the other charge and relaxed. Each method relaxed both states at those spins, and followed each along the line through the minima, with closed shells kept unpolarised. Lower electronic states were searched for at both minima's structures, and not at the other points. The points take a looser SCF tolerance than the default, which moved a test's energy by under 0.2 meV. Where the carrier leaves its orbital on the defect, the difference of the two curves is extended as a straight line. Levels have Kumagai and Oba's correction (Phys. Rev. B 89, 195205), and count from that method's own band edges. The ions beyond the cell are added, as a second vibration that a point charge displaces, to the relaxation energies, Huang–Rhys factors, light, barriers and cross-sections. Cross-sections follow Alkauskas, Yan and Van de Walle (Phys. Rev. B 90, 075202), on each method's anharmonic curves. All take HSE06's electron–phonon coupling with the bands within 26 meV of the edge, uncorrected for the cell's charge, and a point charge's Sommerfeld factor at HSE06's harmonic mean mass. That analysis is by our own code. There is no spin–orbit coupling, dispersion term, vibrational entropy or narrowing of the gap by vibrations.", "lab_check": {"result": "This kind missed most of the marks that were set before it was compared with measurements. Only its levels passed. The figures are HSE06's, mostly for Si, Ge and GaN, and no gate oxide or silicon nitride was checked.", "levels": "Passed in HSE06 and DD-r²SCAN, and missed in the other two. 55 of 57 were found, and missed by 0.13 eV on average (10% of the gap), and by up to 0.67. DD-r²SCAN's missed by 0.13, HISS's by 0.18 and r²SCAN's by 0.28. Differences within a host missed by 0.14 eV, which is 90% of their mean size, though those over 0.2 eV had the right sign in 93% of pairs. The only three in oxides (Ga₂O₃ and ZnO) were all about 0.4 eV too shallow (34 to 71% of their depth). HSE06's gaps of GaN and AlN are 8% too narrow, and the other hybrids' 5 to 16% too wide. Oxides' gaps may be further off.", "relaxation_energies": "Missed. 20 were too large by 0.17 eV on average (53% of the measured mean), as an offset and not a factor, and the other hybrids' were larger still. In GaN about 0.07 eV of that comes from how the measured ones are defined. Changes within a host were good to 28%, and those over 0.1 eV had the right sign in 96% of pairs. Ten phonon energies were 37% too low, largely as they leave out the ions beyond the cell.", "light": "Missed. All 16 energies were too low, by 0.45 eV on average (17%; DD-r²SCAN's missed by 12% and HISS's by 11%) and by up to 1.3 in ZnO, though changes over 0.2 eV within a host all had the right sign. Ten widths in GaN were within 11% on average, but their order was unreliable.", "cross_sections": "Missed badly. 30 of 44 got a value. The 16 that release under three times their relaxation energy were off by a median factor of 10, and by up to 10⁵. The other 14 were off by a median factor of about 6,000, and by up to 10¹⁰ or more, nearly all too low, as were all 7 at attractive centres.", "barriers": "Missed. The cross-sections' own had a value for only 11, which missed by 0.02 eV on average, or as much as their size. Of the 16 classical barriers on the curves, 8 were under 0.1 eV, and the rest were 0.12 to 2.3 eV. So a high barrier or a small cross-section here doesn't show that the real capture is slow."}, "known_error": "A random sample, of 69 levels of 25 defects, was repeated in HSE06 in a cell about twice as large, at one k-point. In gaps over 2 eV the levels moved by 0.3% of the gap on average, the relaxation energies by 1.5% of their mean and the barriers by 5% of theirs. In narrower gaps those were 1.3%, 7% and 27%, the last mostly in a few cases. Cross-sections typically moved under twofold, but at worst by over 10⁵ (in Ge). By the later, fuller set of those repeats, about one in nine distances between the minima, and one in seven Huang–Rhys factors, moved by 10% or more. Searching 26 crossings in all coordinates changed their barriers by about 20% of their mean, and lowered 5 by over 0.1 eV. In a small cell, VASP's HSE06 repeated 172 sums of the two relaxation energies to 0.3% of their mean in the wider gaps, and to 0.5% in the narrower. In one more it ended in another electronic state, and was 55% higher. A barrier that rests on an extended curve is rough. Searching 61 defects again, with three times the random moves, found a lower state at 7 of their 183 stable charges (4%).", "definitions": "Q is the mass-weighted distance along the straight line from the higher charge's minimum (x = 0) to the lower's (x = 1). A charge's relaxation energy is its energy at the other's structure above its own minimum. Its phonon energy is from the cell's curvature along Q about that minimum, and its Huang–Rhys factor counts the phonons in its relaxation. A barrier on the curves is the least classical energy at which the two states meet, with the carrier at its band's edge. Tunnelling or a crossing off the line can make a real activation energy far lower, and a repulsive centre's field adds to it. Marcus's is (released − λ)²/4λ, for the mean relaxation energy λ, where the two are within twofold. A capture is inverted if it releases more than the final charge's relaxation energy. Light's energies are vertical ones, between the level and that band's edge. They're given where they lie in the gap and both charges keep the carrier on the defect, and don't show that it glows. A width is at half height, for a Gaussian. It takes one vibration along the line for all those in the cell, and so is narrower than they would give wherever soft and stiff ones both take part. A cross-section is for direct capture by many phonons alone, into one final structure, and is the coefficient over √(3kT/m), with the density-of-states mass. It leaves out capture through excited or hydrogen-like states, other vibrations, Auger capture and light, so a real one can be far larger. The carrier is taken to be in its band, though many oxides trap holes by themselves. A host's atom between the sites, with an empty site beside it, has sometimes just swung aside by about 1 Å, with its bonds whole. A small v is a vacancy.", "notes_with_values_in_HSE06_unless_they_name_another_method": ["Some of these results are doubtful; see the notes after them."], "band_gap_eV": {"HSE06": 8.11, "DD-r²SCAN": 10.15, "HISS": 9.45, "r²SCAN": 7.15}, "level_above_valence_band_eV": {"HSE06": 1.34, "DD-r²SCAN": 2.41, "HISS": 1.94, "r²SCAN": 0.47}, "distance_between_the_minima_u½Å": {"HSE06": 4.25, "DD-r²SCAN": 4.37, "HISS": 4.35, "r²SCAN": 4.09}, "longest_move_of_an_atom_Å": {"HSE06": 0.69, "DD-r²SCAN": 0.71, "HISS": 0.7, "r²SCAN": 0.67}, "part_of_each_relaxation_energy_from_ions_beyond_the_cell_eV": 0.39, "states": [{"charge": 3, "net_spin_μB": 1, "structure_in_HSE06": "One C lies 0.61 Å from a 6-fold site of Al, with 3 O at 1.38 to 1.45 Å and 1 N at 1.47 Å. One N lies 0.89 Å from a 6-fold site of Al, with 1 O at 1.39 Å and 1 C at 1.47 Å. A 4-fold site of O is empty, 2.37 Å from the C and 1.33 Å from the N. Those two atoms are 1.47 Å apart.", "relaxation_is_a_rough_one_from_an_extended_curve_in": "r²SCAN", "relaxation_energy_eV": {"HSE06": 1.85, "DD-r²SCAN": 2.17, "HISS": 2.23, "r²SCAN": 1.42}, "phonon_energy_meV": {"HSE06": 75, "DD-r²SCAN": 79, "HISS": 81, "r²SCAN": 66}, "Huang_Rhys_factor": {"HSE06": 23.0, "DD-r²SCAN": 26.0, "HISS": 26.0, "r²SCAN": 19.0}}, {"charge": 2, "net_spin_μB": 0, "structure_in_HSE06": "One C lies 0.66 Å from a 6-fold site of Al, with 2 O at 1.27 to 1.30 Å and 1 N at 1.38 Å. One N lies 0.94 Å from a 4-fold site of O, with 1 C at 1.38 Å, 1 O at 1.48 Å and 1 Al at 2.16 Å. Those two atoms are 1.38 Å apart.", "relaxation_energy_eV": {"HSE06": 2.35, "DD-r²SCAN": 2.53, "HISS": 2.46, "r²SCAN": 2.36}, "phonon_energy_meV": {"HSE06": 45, "DD-r²SCAN": 47, "HISS": 47, "r²SCAN": 45}, "Huang_Rhys_factor": {"HSE06": 47.0, "DD-r²SCAN": 49.0, "HISS": 47.0, "r²SCAN": 48.0}}], "electron_capture": {"reaction": "C_Al–N_O(+3) + e⁻ → C_Al–N_O(+2)", "centre": "attractive", "energy_released_eV": {"HSE06": 6.78, "DD-r²SCAN": 7.74, "HISS": 7.51, "r²SCAN": 6.68}, "barrier_on_the_curves_eV": {"HSE06": "over 2.5", "DD-r²SCAN": "over 2.5", "HISS": "over 2.5", "r²SCAN": "over 2.5"}, "Marcus's_barrier_eV": {"HSE06": "over 2.5", "DD-r²SCAN": "over 2.5", "HISS": "over 2.5", "r²SCAN": "over 2.5"}, "emitted_light_eV": {"HSE06": 4.43, "DD-r²SCAN": 5.22, "HISS": 5.04, "r²SCAN": 4.32}, "its_width_at_0_K_eV": {"HSE06": 0.61, "DD-r²SCAN": 0.62, "HISS": 0.61, "r²SCAN": 0.62}, "absorbed_light_that_frees_the_carrier_eV": {"DD-r²SCAN": 9.91}, "doubts_on_the_cross_section": "An attractive centre often captures much faster through its hydrogen-like states.", "direct_multiphonon_cross_section_at_300_K_cm²": {"HSE06": "under 1e-24", "DD-r²SCAN": "under 1e-24", "HISS": "under 1e-24", "r²SCAN": "under 1e-24"}, "in_HSE06": {"coupling_eV_per_u½Å": 0.0003, "coupling_taken_at": "C_Al–N_O(+2)", "Sommerfeld_factor_at_300_K": 30.0}}, "hole_capture": {"reaction": "C_Al–N_O(+2) + h⁺ → C_Al–N_O(+3)", "centre": "repulsive", "energy_released_eV": {"HSE06": 1.34, "DD-r²SCAN": 2.41, "HISS": 1.94, "r²SCAN": 0.47}, "barrier_on_the_curves_eV": {"DD-r²SCAN": 0.02, "HISS": 0.03}, "Marcus's_barrier_eV": {"HSE06": 0.07, "DD-r²SCAN": 0.0, "HISS": 0.02, "r²SCAN": 0.27}, "emitted_light_eV": {"DD-r²SCAN": 0.23}, "absorbed_light_that_frees_the_carrier_eV": {"HSE06": 3.69, "DD-r²SCAN": 4.93, "HISS": 4.4, "r²SCAN": 2.83}, "doubts_on_the_cross_section": "A point charge overstates the repulsion of so heavy or weakly screened a carrier.", "direct_multiphonon_cross_section_at_300_K_cm²": {"HSE06": 5e-21, "DD-r²SCAN": 3.4e-20, "HISS": 3.7e-20, "r²SCAN": "under 1e-24"}, "its_range_among_the_hybrids_in_decades": 0.9, "in_HSE06": {"coupling_eV_per_u½Å": 0.013, "coupling_taken_at": "C_Al–N_O(+3)", "Sommerfeld_factor_at_300_K": 5.9e-06, "coefficient_at_300_K_cm³_per_s": 4e-14, "cross_section_cm²": {"150 K": 9.3e-23, "450 K": 3.9e-20}, "its_activation_energy_near_300_K_eV": 0.14}}, "agreement_between_methods": {"the_level_lies": {"in the gap's lower half": "HSE06, DD-r²SCAN, HISS and r²SCAN"}, "the_lower_barrier_on_the_curves_is": {"the hole's": "HSE06, DD-r²SCAN, HISS and r²SCAN"}, "the_electron's_capture_is": {"inverted": "HSE06, DD-r²SCAN, HISS and r²SCAN"}, "the_hole's_capture_is": {"not inverted": "HSE06, HISS and r²SCAN", "inverted": "DD-r²SCAN"}, "range_of_λ_among_the_hybrids_as_percent_of_its_mean": 11}, "atoms_in_HSE06": {"orbital_that_takes_the_carrier": "By Löwdin's projections at x = 0.5 and one k-point, which can make like atoms differ, it has 49% on N1 (mostly p), 23% on O5 (mostly p) and 6% on O3 (mostly p), and 1% on the half of the atoms that is furthest from the defect.", "bonds_and_near_distances_that_change_most_Å_from_+3_to_+2": ["O4–C1 1.450 → 2.481", "Al1–N1 2.817 → 2.306", "O2–Al4 2.031 → 2.396", "N1–O5 2.16 → 2.45", "Al5–O4 2.136 → 1.874", "Al6–O4 2.035 → 1.798", "Al2–N1 2.347 → 2.159"], "columns": "atom | place at x = 0, in Å from the defect's middle | move to x = 1, in Å | moments at x = 0 and 1, in μB | Bader charges likewise", "nearest_atoms": ["C1 | 0.60 -1.07 -0.16 | -0.27 0.37 0.51 | 0.02 0.00 | 1.91 2.06", "N1 | -0.27 0.09 -0.41 | -0.18 0.25 0.31 | 0.60 0.00 | -0.34 -0.85", "O1 | -0.27 -1.93 0.46 | -0.03 0.11 0.06 | 0.04 0.00 | -1.40 -1.43", "O2 | 1.78 -0.72 0.48 | -0.22 0.16 0.18 | 0.00 0.00 | -1.41 -1.40", "O3 | -1.07 -0.37 -1.45 | -0.06 0.09 0.19 | 0.07 0.00 | -1.06 -1.08", "O4 | 1.05 -1.67 -1.40 | 0.12 -0.12 -0.31 | 0.00 0.00 | -1.40 -1.69", "Al1 | -2.17 0.83 1.52 | 0.08 -0.02 -0.08 | 0.01 0.00 | 2.57 2.57", "Al2 | 0.46 2.26 -0.90 | 0.00 -0.13 0.01 | 0.01 0.00 | 2.58 2.58", "Al3 | 0.44 2.36 1.98 | 0.00 0.02 0.01 | 0.00 0.00 | 2.58 2.58", "O5 | 1.15 0.89 -1.83 | 0.07 -0.03 0.00 | 0.17 0.00 | -1.57 -1.70", "O6 | -0.34 3.38 0.57 | 0.00 0.02 0.02 | 0.00 0.00 | -1.72 -1.72", "O7 | 1.75 2.16 0.53 | 0.02 0.02 0.03 | 0.00 0.00 | -1.72 -1.73", "Al4 | 2.86 -1.92 -0.74 | -0.11 -0.03 -0.15 | 0.00 0.00 | 2.59 2.58", "Al5 | 0.45 -0.39 -3.00 | 0.09 -0.09 0.11 | 0.01 0.00 | 2.59 2.59", "Al6 | 0.35 -3.27 -2.45 | 0.05 0.04 -0.01 | 0.00 0.00 | 2.59 2.59", "O8 | 2.08 2.16 -3.83 | 0.02 0.01 -0.02 | 0.01 0.00 | -1.72 -1.72"]}, "curves_in_HSE06": {"columns": "x | Q in u½Å | the cell's energy in eV above its own minimum, of C_Al–N_O(+3) | of C_Al–N_O(+2). Brackets mark a point that the curve leaves out, as one charge's electrons are changing their state there or before it, and a dash one that wasn't obtained.", "points": ["-0.34 | -1.43 | 2.680 | 5.978", "-0.27 | -1.15 | 1.454 | 4.488", "-0.19 | -0.83 | 0.614 | 3.344", "-0.16 | -0.68 | 0.385 | 2.982", "0.00 | 0.00 | 0.000 | 1.958", "0.17 | 0.71 | 0.187 | 1.468", "0.33 | 1.42 | 0.510 | 1.108", "0.50 | 2.12 | 0.794 | 0.745", "0.67 | 2.83 | 1.011 | 0.392", "0.83 | 3.54 | 1.204 | 0.113", "1.00 | 4.25 | 1.459 | 0.000", "1.19 | 5.06 | (1.953) | 0.184", "1.34 | 5.70 | (2.538) | 0.616", "1.51 | 6.40 | – | 1.410", "1.68 | 7.12 | – | 2.605"]}, "host_crystal": {"primitive_cell_Å": ["-4.7596 0.0000 0.0000", "2.3798 -4.1219 0.0000", "-2.3798 1.3740 4.3321"], "supercell_matrix": [[-2, -3, -1], [0, 2, -1], [3, 0, -1]], "nearest_image_Å": 12.7, "means_over_directions_in_r²SCAN": {"optical_permittivity": 3.1, "static_permittivity": 10.1, "mean_longitudinal_optical_phonon_meV": 108}, "masses_of_one_band_and_valley_in_HSE06": {"electron": {"density_of_states": 0.38, "harmonic_mean": 0.38}, "hole": {"density_of_states": 2.1, "harmonic_mean": 0.9}}}, "notes_on_the_results": {"notes_with_values_in_HSE06_unless_they_name_another_method": ["This C_Al–N_O(+3) lies 0.05 eV above the lowest that was found at that charge. The level between the two charges' lowest states is at 1.38 eV from the valence band's edge.", "C_Al–N_O(+3) is never the lowest charge (a negative U), by at least 0.35 eV: +4 and 0 are equal at 1.53 eV from the valence band's edge.", "C_Al–N_O(+2) is never the lowest charge (a negative U), by at least 0.20 eV: +4 and 0 are equal at 1.53 eV from the valence band's edge.", "In HSE06, DD-r²SCAN, HISS and r²SCAN an atom moves by over 0.6 Å, so one straight vibration describes the change only roughly.", "In DD-r²SCAN the carrier moves to other atoms on the way to the valence band, and the curves follow it. Its first orbital might give a lower barrier."]}, "run_times": ["HSE06 relaxation and search for lower electronic states in our DFT code, 3 runs (190 atoms): 20 to 31 s each on one H100.", "HSE06 in our DFT code: both charges' relaxations, the points of both curves, and the searches for lower electronic states (190 atoms): 161 s on one H100.", "HSE06 relaxation of the perfect supercell, and band edges in the primitive cell, in our DFT code (190 atoms): 22 s on one H200.", "HSE06 electron–phonon couplings with the band edges in our DFT code (190 atoms): 108 s on one H100.", "DD-r²SCAN in our DFT code: both charges' relaxations, the points of both curves, and the searches for lower electronic states (190 atoms): 210 s on one H100.", "DD-r²SCAN relaxation of the perfect supercell, and band edges in the primitive cell, in our DFT code (190 atoms): 14 s on one H200.", "HISS in our DFT code: both charges' relaxations, the points of both curves, and the searches for lower electronic states (190 atoms): 221 s on one H100.", "HISS relaxation of the perfect supercell, and band edges in the primitive cell, in our DFT code (190 atoms): 28 s on one H200.", "r²SCAN in our DFT code: both charges' relaxations, the points of both curves, and the searches for lower electronic states (190 atoms): 912 s on 32 vCPUs (AMD EPYC 9755).", "r²SCAN relaxation of the perfect supercell, and band edges in the primitive cell, in our DFT code (190 atoms): 12 s on 32 vCPUs (AMD EPYC)."]}